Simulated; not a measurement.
{"formula": "NiAu3", "space_group": "I4/mmm", "property": "orbital make-up of the electronic states", "method": {"name": "r²SCAN, with Löwdin's projections of the states", "program": "our DFT code", "known_error": "In our tests on 61 crystals, our DFT code and VASP agreed within 0.05 eV on a centre and 1 point on a share nine times in ten, but another choice of orbitals often changes a share by 10 to 60% of itself, and typically moves a centre by 0.1 eV, or by 0.3 for an early metal's d and 0.7 for a metal's p."}, "notes": ["Our DFT code projects the states on free atoms' orbitals, made orthogonal by Löwdin's method, and our own script averages over energy, so counts and shares are approximate.", "A shell's centre is the mean energy of the middle 80% of its filled states, over all its element's atoms, and its marks are the means around their 10% and 90% points. Its count includes its share of the bonds, so a formally empty shell has one too.", "Energies are from the Fermi level, and states are counted down to −12 eV. A shell may have gaps between its marks, so its centre is a mean and needn't be a level. Weight in a distant band can pull a mark far out, and the centre too.", "Densities of states are of both spins, and are converged to about 5%, except beside narrow peaks and in dips. Those at the Fermi level are averaged over about 0.1 eV, so beside a steep edge they take in its tail.", "The rest of the states lies in shells that aren't named, such as most elements' outer s, or in no orbital, as between the atoms. Most metals' empty p shells aren't projected on, so their neighbours' counts and shares take in part of that weight.", "These states are calculated without spin–orbit coupling, which would split Au 5d."], "caution": "The crystal's structure or ground state is in some doubt; see the notes after the results.", "structure": {"cell": {"a": 4.009, "c": 7.885}, "sites": [["Ni", "2a", 0, 0, 0], ["Au", "2b", 0, 0, 0.5], ["Au", "4d", 0, 0.5, 0.25]], "relaxed_in": "r²SCAN", "starting_structure": "a calculated one from the Open Quantum Materials Database"}, "values": {"filled_shells": {"Ni 3d": {"electrons_per_atom": 8.9, "centre_eV": -1.0, "lower_mark_eV": -2.9, "upper_mark_eV": -0.3}, "Au 5d": {"electrons_per_atom": 9.7, "centre_eV": -4.5, "lower_mark_eV": -6.5, "upper_mark_eV": -2.2}}, "states_at_the_fermi_level_per_eV_per_atom": 0.59, "mean_states_per_eV_per_atom_in_ranges_from_the_fermi_level": {"−1.5 to 0 eV": 1.49, "−0.3 to 0 eV": 0.89, "0 to 0.3 eV": 0.45, "0 to 1.5 eV": 0.34}, "shares_at_the_fermi_level_percent": {"Ni 3d": 58, "Au 5d": 16, "the rest": 25}, "states_at_the_fermi_level_per_eV_per_atom_of_its_element": {"Ni 3d": 1.38, "Au 5d": 0.13}}, "ground_state": {"method": "r²SCAN", "program": "our DFT code", "energy_above_hull_meV_per_atom": 99, "magnetic_order": "antiferromagnetic"}, "notes_on_the_results": {"notes": ["Within 1.5 eV of the Fermi level the density of states, per eV and atom and averaged over about 0.1 eV, is highest (2.26) at −0.95 eV. It stays above half of that from −1.33 to −0.28 eV. Within 1.5 eV of the Fermi level it is lowest (0.28) at the upper end of that range.", "The remaining notes are on the crystal's structure and ground state.", "Another structure of this formula, one from Alexandria in space group P4/mmm, lies 45 meV per atom below the crystal.", "Only some starts reach its moments, and DFT often gives such a metal moments that the real one lacks, so this one's may not be real."]}, "run_times": {"this_property": ["Our DFT code, r²SCAN single point with density of states (8 atoms, 448 k-points, 2,352-point k-mesh for the density of states, spin-polarised): 97 s on 16 vCPUs (Intel Xeon)."]}}